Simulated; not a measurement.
{"formula": "Ta2W3", "space_group": "P4/mmm", "property": "electric field gradients and quadrupole couplings", "method": {"name": "r²SCAN", "program": "dft", "known_error": "In our tests on 74 crystals, 83 quadrupole couplings of various elements lay typically 10% from the measured ones, and within 25% four times in five, though small ones can be far off."}, "notes": ["Spin–orbit coupling is left out, which can move the gradients at and beside Ta and W. In our tests it moved some heavy elements' by next to nothing, and Bi's in Bi₂Se₃ by over half."], "caution": "Some of these results are doubtful; see the notes after them.", "values": {"sites": null}, "structure": {"cell": {"a": 3.213, "c": 16.07}, "sites": [["Ta", "2g", 0, 0, 0.1986], ["Ta", "2g", 0, 0, 0.3994], ["W", "1a", 0, 0, 0], ["W", "1d", 0.5, 0.5, 0.5], ["W", "2h", 0.5, 0.5, 0.0967], ["W", "2h", 0.5, 0.5, 0.2984]], "relaxed_in": "r²SCAN", "starting_structure": "a calculated one from the Alexandria database"}, "ground_state": {"method": "r²SCAN", "program": "dft", "energy_above_hull_meV_per_atom": 16, "magnetic_order": "none"}, "notes_on_the_results": {"notes": ["The gradients are for atoms at rest. Vzz is the tensor's principal value of largest size, in 10²¹ V/m², and η its asymmetry. C_Q is the size of eQVzz/h, for ¹⁸¹Ta, which has spin 7/2 and Q = +3170 mb (Stone, IAEA, INDC(NDS)-0833, 2021). A site's number counts its element's sites in the structure's order. None is given as a value, since a gradient at Ta didn't settle.", "At Ta1, Vzz = +2.13 along c and η = 0, so ¹⁸¹Ta has C_Q = 163 MHz and its highest NQR line at 34.9 MHz. A coarser mesh of k-points changes it by 13%.", "The gradient at Ta2 didn't settle, since its Vzz of about −0.29 changes by 0.44 on a coarser mesh of k-points.", "By Löwdin's projections, Ta1's d orbitals hold 4.11 electrons, and dxy + dx²−y² − (dxz + dyz)/2 − dz² is +0.01, with z along the axis of Vzz. These counts move charge from anions to cations, so they compare only between sites with like neighbours, and to about 0.03 electron. A positive imbalance makes Vzz more positive, but uneven p orbitals, which aren't counted, often outweigh it.", "Vzz at other sites: W1 −5.88, W2 +0.92, W3 −1.98, W4 +2.00.", "At another element's site that isn't called unsure, a coarser mesh of k-points may change the gradient by up to a quarter, or by 0.04 × 10²¹ V/m² where it is small.", "The remaining notes are on the crystal's structure and ground state.", "The crystal lies 16 meV per atom above another structure of this formula, one from our own calculations in space group I4/mmm."]}, "run_times": {"this_property": ["r²SCAN single point with electric field gradients, 2 runs (10 atoms): 12 s (2,400 k-points) and 13 s (1,176 k-points) on 16 vCPUs (AMD EPYC).", "r²SCAN single point (10 atoms, 512 k-points): 20 s on 4 vCPUs (AMD EPYC).", "Together these used 8.0 vCPU-minutes."]}}